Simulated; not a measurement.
{"formula": "CeUH2Br4", "space_group": "P-6m2", "property": "Bader charges", "method": {"name": "r²SCAN+rVV10, with Bader's analysis of the density", "program": "our DFT code", "known_error": "In our tests on over 100 crystals, our DFT code's and VASP's mean charges of an element differed by 0.01 e in the median, and by about 0.3 e at most, in perchlorates, where our DFT code's match a calculation with all the electrons."}, "notes": ["A Bader charge is not an oxidation state: in a salt it's usually smaller, and in an alloy it also counts how the atoms share the space.", "Our own script averages the atoms' charges, and gives any maximum of the density on a bond between two like atoms of a non-metal or metalloid to those atoms.", "The values leave out spin–orbit coupling.", "The remaining notes are on the crystal's structure and ground state.", "r²SCAN leaves the 4f electron of trivalent Ce at the Fermi level, which can make an insulator a metal. A partly filled 4f shell has several states in r²SCAN, and a calculation can end in one that is up to 0.1 eV per atom above the lowest.", "A partly filled 5f shell has several states in r²SCAN, and a calculation can end in one that is up to 0.1 eV per atom above the lowest, with another gap and another ranking of the magnetic orders.", "The ground state's moments on uranium are the spins alone, without the orbital moments that spin–orbit coupling brings. The real moments on uranium, and their order, may be quite different, or they may vanish.", "r²SCAN puts the filled 5f levels of uranium too high and the empty ones too low, so the real gap may be much wider than r²SCAN's, as it was by 1.5 to 2 eV in our tests of three dioxides.", "The ground state's two gaps alone don't show whether spin–orbit coupling has inverted the bands.", "r²SCAN+rVV10 can choose the wrong magnetic order, or give one to a crystal that really has none."], "caution": "The crystal's structure or ground state is in some doubt; see the notes after the results.", "values": {"mean_charges_e": {"Ce": 1.88, "U": 1.92, "H": -0.6, "Br": -0.65}, "mean_basin_volumes_Å3": {"Ce": 19.1, "U": 20.6, "H": 7.8, "Br": 34.7}}, "structure": {"cell": {"a": 4.005, "c": 13.986}, "sites": [["Ce", "1a", 0, 0, 0], ["U", "1b", 0, 0, 0.5], ["H", "1c", "1/3", "2/3", 0], ["H", "1f", "2/3", "1/3", 0.5], ["Br", "2h", "1/3", "2/3", 0.3608], ["Br", "2i", "2/3", "1/3", 0.1397]], "relaxed_in": "r²SCAN+rVV10", "starting_structure": "a calculated one from the Open Quantum Materials Database"}, "ground_state": {"method": "r²SCAN+rVV10", "program": "our DFT code", "energy_above_hull_meV_per_atom": 0, "magnetic_order": "antiferromagnetic"}, "notes_on_the_results": {"notes": ["The remaining notes are on the crystal's structure and ground state.", "A distortion to a lower symmetry shifts atoms by up to 0.01 Å, which is averaged out in the structure that is given."]}, "run_times": {"this_property": ["Our DFT code, r²SCAN+rVV10 single point with Bader charges (16 atoms, 96 k-points, spin-polarised): 2.2 min on 16 vCPUs (Intel Xeon)."]}}